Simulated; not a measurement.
{"formula": "Ag2InGaSe4", "space_group": "I-4", "property": "point defect", "of": {"defect": "N on Se's site"}, "method": {"name": "HSE06 supercell at one k-point, with the atoms held where r²SCAN+rVV10 left them after a search in PBEsol, and corrected for its size", "program": "VASP 6.6.1, with our DFT code for the band gap and the permittivities, and pydefect 0.10.1 for the correction"}, "notes": ["Charges from +1 to −1 were calculated, in a supercell of 48 atoms whose images lie 11.1 Å apart. There, at one mean-value k-point, away from Γ, VASP relaxed eight defect structures with PBEsol, and then, with r²SCAN+rVV10, the best at each charge that the defect held. A relaxation stops, often at its first step in the second functional, once it is predicted to gain under 4 meV more in the first or 8 meV in the second, and that gain is counted. One that runs out of steps may have up to 50 meV left. The size correction (after Kumagai and Oba) uses a static permittivity of 10.7 to 11.0 by axis.", "Only the nearest neighbours are listed, so longer bonds may be left out.", "The remaining notes are on the crystal's structure and ground state.", "r²SCAN+rVV10 puts Cu's and Ag's filled d levels too high, so such a compound's gap is typically 0.6 to 1.1 eV too narrow, and can close."], "structure": {"cell": {"a": 6.048, "c": 11.377}, "sites": [["Ag", "2a", 0, 0, 0], ["Ag", "2c", 0, 0.5, 0.25], ["In", "2b", 0, 0, 0.5], ["Ga", "2d", 0, 0.5, 0.75], ["Se", "8g", 0.2316, 0.2643, 0.6312]], "relaxed_in": "r²SCAN+rVV10", "starting_structure": "a calculated one from the Materials Project"}, "values": {"host_band_gap_eV": 1.18, "stable_charges": [0, -1], "transition_levels": [{"charges": "0/-1", "above_valence_band_eV": 0.19, "below_conduction_band_eV": 1.0}]}, "ground_state": {"method": "r²SCAN+rVV10", "program": "our DFT code", "energy_above_hull_meV_per_atom": 1, "magnetic_order": "none"}, "notes_on_the_results": {"notes": ["VASP then ran HSE06 on two of the defect's structures and on the perfect cell, with the atoms held. Those are the states that were stable in r²SCAN or might become so, and the hybrid hasn't tested any other charge. The valence-band top is the perfect cell's highest level, moved by r²SCAN's step from its k-point to the true top, and the gap of 1.2 eV is HSE06's by our DFT code.", "As the Fermi level rises through the gap, the defect's charge goes from 0 to −1. (0/−1) lies 0.19 eV above the valence-band top and 1.00 eV below the conduction-band bottom. No positive state was found to be stable in the gap.", "Counting from the valence-band top, the study from r²SCAN+rVV10's energies, in the same gap, has (0/−1) at 0.36 eV.", "At a charge of −1, it has 1 Ga at 1.87 Å, 1 In at 2.11 Å and 2 Ag at 2.22 Å, where Se had 1 Ga at 2.41 Å, 1 In at 2.60 Å and 2 Ag at 2.64 Å, and lies 0.3 Å off the site. At a charge of 0, with one unpaired electron and 38% of the atoms' spin on one N, it has 1 Ga at 1.90 Å, 1 In at 2.14 Å and 2 Ag at 2.21 Å, where Se had 1 Ga at 2.41 Å, 1 In at 2.60 Å and 2 Ag at 2.64 Å, and lies 0.3 Å off the site."], "on_the_method": {"known_error": "Only two deep acceptors' levels were checked, which were 0.06 and 0.13 eV deeper than measured."}}, "run_times": {"this_property": ["Our DFT code, r²SCAN single point, 2 runs (8 atoms): 7 s (4×4×4 k-mesh) and 19 s (200 k-points) on 4 vCPUs (AMD EPYC).", "Our DFT code, r²SCAN single point with band energies, 2 runs (8 atoms, 5×5×5 k-mesh): 12 s (bands at 3 k-points) and 23 s (bands at 97 k-points) on 4 vCPUs (AMD EPYC).", "Our DFT code, HSE06 single point (8 atoms, 75 k-points): 30 s on 16 vCPUs (AMD EPYC).", "Our DFT code, r²SCAN single point with band energies (8 atoms, 5×5×5 k-mesh, bands at 4 k-points): 10 s on 4 vCPUs (AMD EPYC).", "Our DFT code, r²SCAN DFPT Γ-point phonons, permittivity and Born charges with their ground state (8 atoms, 200 k-points, further k-points of its own for the field's response): 5.1 min on 4 vCPUs (Intel Xeon 6975P-C).", "pydefect, finite-size charge corrections, 13 runs: 1 to 5 s each on 4 vCPUs, summing to 35 s.", "Its runs, timed or not, include those on the perfect crystal, and the semilocal search for the defect's structures."]}}